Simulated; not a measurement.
{"film": "amorphous GeS₂", "guest": "Al", "charge": "0", "method": "Plane-wave PAW DFT in our DFT code, at Γ, in fixed periodic cells with one added atom of the guest. Many starts were proposed by a learned potential, and r²SCAN found every structure here, with a cutoff of 330 eV, coarse grids and a held total spin. Energies are single points at those structures, with a free spin and the program's search for lower electronic states, in r²SCAN, r²SCAN+rVV10 and PBEsol at 570 eV, and in HSE06 and DD-PBE0 at 510 eV. (The cutoffs are smooth, and the program's warnings quote their upper ends, 10% higher.) Another method may prefer another site, spin or path than r²SCAN's. DD-PBE0 is PBE0 with 1/ε∞ of exact exchange, here 0.23. A full shell with a wide gap was tested for a magnetic state only in r²SCAN. There is no spin–orbit coupling, and no thermal or zero-point term. A cell's highest filled and lowest empty Kohn–Sham levels are given where they lie at the guest, shifted for its images, which can put them outside the gap.", "cells": "The film is modelled by 6 periodic cells, with no surface, which were chosen from 10 for a low energy and a wide gap. First a learned NEP potential quenched them from the melt at a median rate of about 0.5 K/ps under 0.3 GPa, and the learned PET-MAD-S 1.6 annealed those. r²SCAN, in an earlier build of our DFT code, then aged each by keeping whichever of over 100 local disturbances lowered it, and r²SCAN+rVV10 relaxed it to zero stress. This record uses 2 of them. ", "check_against_measurements": "This film and charge haven't been checked. In the method's main check, which it missed, singly charged ions' barriers in SiO₂ and As₂Se₃ were about a quarter too low. Six looser comparisons were from 56% too low to 31% too high, and four disputed or doubtful measurements were missed by factors of 2 to 9.", "known_errors": "Cells' barriers scatter by a median 21% of their mean. A missed chain leaves a barrier too high, and a missed site too low. Searched twice as hard from another seed, 11 barriers under 2.8 eV moved by a mean of 7% (37% at worst). Higher ones are usually too high: 11 moved by a mean of 12% (39% at worst), mostly downwards. The RPA, at r²SCAN's structures, differed from 113 full shells' barriers by a mean of 4%, and VASP's r²SCAN from 14 barriers by 1%. In cells four times as large, 9 barriers at charge +1 moved by a mean of 1.4%, and 3 other saddles weren't found again. Real films have rarer and deeper traps, and other defects, than a few small cells do.", "film_alone": {"atoms_in_a_cell": {"Ge": 34, "S": 68}, "density_g_per_cm3": 2.77, "r²SCAN_permittivity_at_Γ_as_a_median_of_three_cells": {"static": 6.29, "optical": 4.33}, "flaws_summed_over_these_cells": {"Ge with 2 bonds": 3, "Ge with 3 bonds": 2}}, "definitions": "A cell's barrier is the highest top on the lowest chain of hops found that takes the guest from its lowest site to a site at least 10 Å away, and counts from the lowest site. The search, in r²SCAN, pulled the guest from the low sites in many directions, ran elastic bands between some of them, converged the saddles that mattered, and relaxed to both sides of each. The other methods were run only at the first site and r²SCAN's one or two highest tops, so they can miss their own highest. It's that atom's own barrier, with no field and no other defect. The charge is the whole cell's, and the barrier has no correction for its images. The film's strain energy is that of its atoms as they stand, with the guest taken away, over the untouched film. Its lasting change compares the last site with the first, each emptied and relaxed. Two of the film's atoms count as bonded up to 0.33 Å over their covalent radii's sum, unless both are Si, Ge, B or P and they share two or more N, O or C neighbours. A bond is listed as broken or made only if their distance also changes by over 0.5 Å, and a metal's contacts with metals, Si or Ge aren't listed.", "mean_barrier_eV": {"r²SCAN": 2.99, "r²SCAN+rVV10": 2.98, "PBEsol": 2.67, "HSE06": 3.11, "DD-PBE0": 3.09}, "methods_spread_percent_of_r²SCAN's": 15, "methods_agree_on_the_cells'_order": true, "rates": {"about": "log₁₀ of the rate a second of such a move, from each method's mean barrier, with an assumed prefactor of 10¹³ a second, no field, and the film and the charge unchanged. An error of 0.2 eV is 1.5 powers of ten at 400 °C.", "100 °C": {"r²SCAN": -27.4, "r²SCAN+rVV10": -27.2, "PBEsol": -23.1, "HSE06": -29.0, "DD-PBE0": -28.7, "r²SCAN's_slowest_and_fastest_cells": [-34.7, -20.1]}, "400 °C": {"r²SCAN": -9.4, "r²SCAN+rVV10": -9.3, "PBEsol": -7.0, "HSE06": -10.3, "DD-PBE0": -10.1, "r²SCAN's_slowest_and_fastest_cells": [-13.4, -5.3]}}, "by_cell": {"cell 1": {"search": "11 paths that a learned potential proposed, 518 pulls (158 of them drawing together atoms of the film that had lost a bond) and 12 bands met 393 sites and 55 converged saddles, in 29,542 force calls, of which the last 8,667 gained little or nothing.", "barrier_eV": {"r²SCAN": 3.53, "r²SCAN+rVV10": 3.55, "PBEsol": 2.94, "HSE06": 3.54, "DD-PBE0": 3.52}, "r²SCAN": {"lowest_site": {"film's_bonds_changed": {"broken": {"Ge–S": 4, "S–S": 2}, "made": {"Ge–S": 5, "Ge–Ge": 1}}, "neighbours_Å": "S 2.21, S 2.24, S 2.26, S 2.52", "guest's_Bader_charge_e": 2.34, "cell's_moment_μB": 1.0, "film's_strain_energy_eV": 2.94, "atoms_within_3.6_Å_of_the_guest_xyz": "S -0.63 1.12 1.80; S 2.04 0.16 -0.91; S -0.21 -2.17 0.60; S -2.08 -0.42 -1.35; Ge -1.06 -2.45 -1.41; S -0.07 2.95 -1.20; Ge 0.12 3.02 1.06; Ge 1.89 2.12 -1.86"}, "highest_top": {"distance_from_the_lowest_site_Å": 8.8, "film's_bonds_changed_since_then": {"broken": {"Ge–S": 7, "Ge–Ge": 1}, "made": {"Ge–S": 8}}, "neighbours_Å": "S 2.19, S 2.19, S 2.29, S 2.40", "guest's_Bader_charge_e": 2.36, "cell's_moment_μB": 1.0, "film's_strain_energy_eV": 5.83, "atoms_within_3.6_Å_of_the_guest_xyz": "S 1.10 -0.16 -1.89; S -0.70 2.02 0.51; S -1.50 -1.65 0.50; S 1.82 -0.08 1.56; Ge 2.78 -0.48 -0.54; Ge 1.22 2.14 1.58"}, "hops": [{"top_eV": 2.06, "top_is": "the highest point of a pull or a band, as no saddle converged", "neighbours_at_the_top_Å": "S 2.24, S 2.26, S 2.39, S 2.40, S 2.68", "next_site_eV": 0.12, "neighbours_there_Å": "S 2.24, S 2.26, S 2.29, S 2.48, S 2.77", "guest_moves_Å": 1.2, "film's_largest_move_Å": 1.9, "lesser_sites_passed": 3}, {"top_eV": 1.9, "neighbours_at_the_top_Å": "S 2.13, S 2.19, S 2.27, Ge 2.80", "next_site_eV": 0.47, "neighbours_there_Å": "S 2.23, S 2.25, S 2.26, S 2.40", "guest_moves_Å": 2.4, "film's_largest_move_Å": 2.8, "lesser_sites_passed": 7}, {"top_eV": 3.04, "top_is": "a site with next to no barrier beside it", "neighbours_at_the_top_Å": "S 2.21, S 2.33, S 2.40, S 2.54, S 2.55", "next_site_eV": 1.4, "neighbours_there_Å": "S 2.21, S 2.23, S 2.24, S 2.45", "guest_moves_Å": 5.1, "film's_largest_move_Å": 3.4, "lesser_sites_passed": 10}, {"top_eV": 2.5, "neighbours_at_the_top_Å": "S 2.26, S 2.28, S 2.32, S 2.59, S 2.77", "next_site_eV": 1.09, "neighbours_there_Å": "S 2.22, S 2.25, S 2.25, S 2.38, Ge 2.81", "guest_moves_Å": 4.2, "film's_largest_move_Å": 1.9, "lesser_sites_passed": 4}, {"top_eV": 3.19, "top_is": "the highest point of a pull or a band, as no saddle converged", "neighbours_at_the_top_Å": "S 2.13, S 2.21, S 2.29", "next_site_eV": 2.32, "neighbours_there_Å": "S 2.16, S 2.24, S 2.24, Ge 2.72, Ge 2.82", "guest_moves_Å": 1.4, "film's_largest_move_Å": 1.9}, {"top_eV": 3.53, "neighbours_at_the_top_Å": "S 2.19, S 2.19, S 2.29, S 2.40", "next_site_eV": 2.54, "neighbours_there_Å": "S 2.20, S 2.22, S 2.25, S 2.46", "guest_moves_Å": 7.5, "film's_largest_move_Å": 7.3, "lesser_sites_passed": 6}], "film's_bonds_changed_at_the_end": {"broken": {"Ge–S": 7, "Ge–Ge": 1}, "made": {"Ge–S": 8}}, "lasting_change_in_the_film_eV": 0.09}}, "cell 2": {"search": "12 paths that a learned potential proposed, 365 pulls (119 of them drawing together atoms of the film that had lost a bond) and 15 bands met 301 sites and 45 converged saddles, in 22,215 force calls, of which the last 4,066 gained little or nothing.", "barrier_eV": {"r²SCAN": 2.45, "r²SCAN+rVV10": 2.41, "PBEsol": 2.4, "HSE06": 2.67, "DD-PBE0": 2.65}, "r²SCAN": {"lowest_site": {"film's_bonds_changed": {"broken": {"Ge–S": 6, "S–S": 1}, "made": {"Ge–S": 6}}, "neighbours_Å": "S 2.20, S 2.22, S 2.31, S 2.35", "guest's_Bader_charge_e": 2.36, "cell's_moment_μB": 1.0, "film's_strain_energy_eV": 3.98, "atoms_within_3.6_Å_of_the_guest_xyz": "S 1.96 -0.89 0.45; S -1.36 -0.17 1.74; S 0.05 2.31 -0.10; S -0.75 -0.47 -2.18; Ge -1.72 1.95 1.32; Ge -0.43 2.03 -2.53; Ge 1.70 -2.97 -0.14"}, "highest_top": {"distance_from_the_lowest_site_Å": 7.7, "film's_bonds_changed_since_then": {"broken": {"Ge–S": 5}, "made": {"Ge–S": 6}}, "neighbours_Å": "S 2.20, S 2.30, S 2.78", "guest's_Bader_charge_e": 1.7, "cell's_moment_μB": 1.0, "guest's_Hirshfeld_moment_μB": 0.52, "film's_strain_energy_eV": 2.09, "atoms_within_3.6_Å_of_the_guest_xyz": "S 1.28 1.32 -1.21; S 1.27 -1.44 1.26; S -0.20 -1.26 -2.47; S -2.50 1.05 -1.36; S 0.86 2.27 1.91; Ge 3.39 0.79 -0.89"}, "hops": [{"top_eV": 1.8, "neighbours_at_the_top_Å": "S 2.08, S 2.20, S 2.29, S 2.63", "next_site_eV": 0.29, "neighbours_there_Å": "S 2.21, S 2.28, S 2.28, S 2.35", "guest_moves_Å": 1.9, "film's_largest_move_Å": 1.6, "lesser_sites_passed": 2}, {"top_eV": 2.41, "neighbours_at_the_top_Å": "S 2.20, S 2.23, S 2.40, S 2.48", "next_site_eV": 1.89, "neighbours_there_Å": "S 2.22, S 2.30, S 2.31, S 2.42", "guest_moves_Å": 3.8, "film's_largest_move_Å": 1.6, "lesser_sites_passed": 5}, {"top_eV": 2.43, "neighbours_at_the_top_Å": "S 2.21, S 2.23, S 2.43, S 2.55, Ge 2.80", "next_site_eV": 0.66, "neighbours_there_Å": "S 2.20, S 2.20, S 2.34, S 2.35", "guest_moves_Å": 2.4, "film's_largest_move_Å": 2.0, "lesser_sites_passed": 1}, {"top_eV": 1.91, "neighbours_at_the_top_Å": "S 2.18, S 2.20, S 2.31, S 2.39", "next_site_eV": 1.09, "neighbours_there_Å": "S 2.18, S 2.22, S 2.30, S 2.42", "guest_moves_Å": 3.5, "film's_largest_move_Å": 3.0, "lesser_sites_passed": 5}, {"top_eV": 2.45, "neighbours_at_the_top_Å": "S 2.20, S 2.30, S 2.78", "next_site_eV": 1.02, "neighbours_there_Å": "S 2.18, S 2.26, S 2.27, S 2.34", "guest_moves_Å": 4.5, "film's_largest_move_Å": 1.7, "lesser_sites_passed": 7}, {"top_eV": 2.2, "top_is": "the highest point of a pull or a band, as no saddle converged", "neighbours_at_the_top_Å": "S 2.23, S 2.27, S 2.31, S 2.42, S 2.75, Ge 2.91", "next_site_eV": 1.4, "neighbours_there_Å": "S 2.20, S 2.23, S 2.25, S 2.39", "guest_moves_Å": 2.7, "film's_largest_move_Å": 1.9, "lesser_sites_passed": 4}], "film's_bonds_changed_at_the_end": {"broken": {"Ge–S": 7}, "made": {"Ge–S": 6}}, "lasting_change_in_the_film_eV": -0.83}}}, "doubts": ["Some of these results are doubtful; see the notes after them."], "notes_on_the_results": {"doubts": ["At the lowest site in cell 1, in PBEsol, a hole lies in the film, or in a new bond between its anions.", "At the lowest site in cell 1, in r²SCAN, r²SCAN+rVV10, HSE06 and DD-PBE0, much of the spin lies in the film, away from the guest.", "At the highest top in cell 1, in PBEsol, a hole lies in the film, or in a new bond between its anions.", "At the highest top in cell 1, in r²SCAN, r²SCAN+rVV10, HSE06 and DD-PBE0, much of the spin lies in the film, away from the guest.", "At the lowest site in cell 1, the guest binds to or undoes a flaw of the cell's own (Ge with 2 bonds), which may hold some of the charge, and may be rarer in a real film.", "In cell 1 the guest leaves the film damaged, so a lower way probably exists, which may be a collective one.", "At the lowest site in cell 2, in r²SCAN, r²SCAN+rVV10, PBEsol, HSE06 and DD-PBE0, much of the spin lies in the film, away from the guest.", "At the lowest site in cell 2, the guest binds to or undoes a flaw of the cell's own (Ge with 3 bonds), which may hold some of the charge, and may be rarer in a real film."]}, "run_times": ["further relaxations at one charge, in r²SCAN at the searches' cutoff, in our DFT code, 2 runs (103 atoms): 176 to 177 s each on one H100.", "a stretch of the search for hops, in r²SCAN at the searches' cutoff, in our DFT code, 5 runs (103 atoms): 791 to 4,247 s each on one H100.", "searches for saddles and their ends with a learned potential, and not DFT, 4 runs (103 atoms): 314 to 692 s each on one shared H100.", "saddles from proposed paths, in r²SCAN at the searches' cutoff, in our DFT code, 2 runs (103 atoms): 514 to 703 s each on one H100.", "single points in r²SCAN, with the search for lower states, in our DFT code, 8 runs (102 to 103 atoms): 396 to 2,654 s each on 8 vCPUs (AMD EPYC, AMD EPYC 9755, Intel Xeon 6975P-C).", "single points in r²SCAN, then r²SCAN+rVV10, then PBEsol, with the search for lower states, in our DFT code, 5 runs (103 atoms): 263 to 712 s each on 8 vCPUs (AMD EPYC, Intel Xeon 6975P-C).", "single points in HSE06, then DD-PBE0, with the search for lower states, in our DFT code, 5 runs (103 atoms): 30 to 33 s each on one H100.", "relaxations of the film with the guest taken out, in r²SCAN at the searches' cutoff, in our DFT code, 2 runs (102 atoms): 679 to 735 s each on 4 vCPUs (AMD EPYC)."]}